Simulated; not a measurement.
{"formula": "InRuF6", "space_group": "C2/m", "property": "effective masses", "method": {"name": "r²SCAN+rVV10 without spin–orbit coupling or phonons, as the bare bands' conductivity masses, averaged over each edge's carriers at 300 K", "program": "The DFT code and BoltzTraP2 26.3.1"}, "notes": ["A carrier's mass is the harmonic mean over directions.", "The distance to the next band is the least at one k-point, among the states within 0.1 eV of the edge.", "The masses are averaged over magnetic domains.", "Spin–orbit coupling on its heavy atoms can change the masses markedly.", "The moments are held in their order, which a real crystal may have lost at 300 K. Another order, even of nearly the same energy, can halve or double a heavy mass.", "Values are capped at 50 mₑ. A heavier mass is only rough, and the interpolation's noise can make it far too light.", "The remaining notes are on the crystal's structure and ground state.", "Without a U, the gap in r²SCAN+rVV10 of a compound with moments on an open d shell can be several times too narrow.", "r²SCAN+rVV10 can choose the wrong magnetic order, or give one to a crystal that really has none."], "caution": "Some of these results are doubtful; see the notes after them.", "structure": {"cell": {"a": 5.159, "b": 8.061, "c": 5.157, "beta": 102.66}, "sites": [["In", "2a", 0, 0, 0], ["Ru", "2d", 0, 0.5, 0.5], ["F", "4i", 0.23, 0, 0.717], ["F", "8j", 0.2264, 0.3424, 0.7562]], "relaxed_in": "r²SCAN+rVV10", "starting_structure": "a calculated one from the Alexandria database"}, "values": {"electron_mass_mₑ": 45, "electron_masses_by_direction_mₑ": {"at 5° from [10−1]": 25, "along b": 47, "at 5° from [101]": "over 50"}, "electron_mass_within_layers_mₑ": 44, "electron_density_of_states_mass_mₑ": 19, "effective_density_of_conduction_states_at_300_K_per_cm3": 2.1e+21, "distance_to_the_next_conduction_band_of_its_spin_eV": 0.96, "hole_mass_mₑ": "over 50", "hole_masses_by_direction_mₑ": {"at 2° from [10−1]": 38, "at 2° from [101]": "over 50", "along b": "over 50"}, "hole_mass_within_layers_mₑ": 47, "hole_density_of_states_mass_mₑ": 28, "effective_density_of_valence_states_at_300_K_per_cm3": 3.7e+21, "distance_to_the_next_valence_band_of_its_spin_eV": 0.25}, "ground_state": {"method": "r²SCAN+rVV10", "program": "dft", "energy_above_hull_meV_per_atom": 75, "magnetic_order": "antiferromagnetic"}, "notes_on_the_results": {"notes": ["Electrons: 25.1 mₑ at 5° from [10−1], 47.0 along b and 180 at 5° from [101], with a harmonic mean of 44.9. Within the layers the mass runs from 25.1 mₑ at 5° from [10−1] to 180 at 5° from [101], with a harmonic mean of 44.0, or 33.4 with the heavier counted as 50. Their density-of-states mass, with all bands and valleys, is 18.9 mₑ. At the edge's own wavevector, the next band of its spin lies 1.20 eV higher. Among the states within 0.1 eV of the edge, that vertical distance falls to about 0.96 eV.", "Holes: 37.8 mₑ at 2° from [10−1], 62 at 2° from [101] and 260 along b, with a harmonic mean of 64. Within the layers the mass runs from 37.8 mₑ at 2° from [10−1] to 62 at 2° from [101], with a harmonic mean of 46.8, or 43.1 with the heavier counted as 50. Their density-of-states mass, with all bands and valleys, is 27.9 mₑ. At the edge's own wavevector, the next band of its spin lies 0.41 eV lower. Among the states within 0.1 eV of the edge, that vertical distance falls to about 0.25 eV.", "The gap of these bands, 0.92 eV, is well under HSE06's, 2.84, so their edges may be other states than the real ones, or have other shapes.", "The magnetic cell is twice as large as the crystal's primitive cell. That folds the bands, so the next band can be the same one, brought from another wavevector.", "The remaining notes are on the crystal's structure and ground state.", "The ground state leaves out spin–orbit coupling, which is strong on Ru, and can change or remove the moments, and with them the order and any gap."], "on_the_method": {"known_error": "We have no test on magnets or on bands as narrow as its electrons' and holes', whose masses depend strongly on the functional, and whose real carriers often hop as small polarons."}}, "run_times": {"this_property": ["r²SCAN+rVV10 single point with band energies, 5 runs (16 atoms, 224 k-points, spin-polarised): from 29 s (bands at 1 k-point) to 81 s (bands at 320 k-points) on 16 vCPUs (Intel Xeon), summing to 4.0 min.", "BoltzTraP2, band interpolation and Boltzmann transport (16 atoms, 8 bands, 136 irreducible k-points): 8 s on 4 vCPUs (Intel Xeon).", "Together these used 65 vCPU-minutes."]}}